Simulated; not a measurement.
{"title": "The residual resistivity of RuAl (CsCl type) with Ge on sites of Al, 25.0 for each 100 of all its sites, which is 50% of its Al sites", "composition, at.%": {"Ru": 50.0, "Al": 25.0, "Ge": 25.0}, "the perfect crystal": "RuAl (CsCl type), Pm-3m (221)", "series": ["The residual resistivity of RuAl (CsCl type) with Ge on sites of Al", "The residual resistivity of RuAl (CsCl type) with defects, about 25 for each 100 of all the crystal's sites", "The residual resistivity of aluminides with Ge on sites of Al, about 25 for each 100 of all the crystal's sites"], "method": "The Kubo–Greenwood formula, summed by our own script on the levels and velocities of plane-wave PAW DFT in VASP 6.6.1, in r²SCAN, PBEsol and LDA, all on structures that PBEsol relaxed at 400 eV on 2×2×2 k-points. Each method has one self-consistent run on each cell, on 8 other inequivalent k-points, at 400 eV, with a Gaussian smearing of 0.1 eV and the PBE PAW datasets Al, Ge and Ru. The runs have no spin, and no moments were tried. A periodic cell conducts perfectly by itself, so each one's conductivity, as a mean over directions, was summed with an added scattering rate η of 0.1 to 0.5 eV (a Lorentzian's half width), and fitted to 1/(ρ + aη) + cη. The result is the cells' mean ρ, and the extrapolation is our own. The atoms are at rest, so it leaves out phonons, as well as grain boundaries, surfaces, spin–orbit coupling and localisation beyond the cell.", "structures found by": "Three supercells of different shapes each had 106 Ru and 106 Al sites. In each, 53 random Al atoms were replaced by Ge. Each cell was shaken and relaxed on the learned potential PET-MAD, and PBEsol then relaxed its atoms and its cell. The disorder is frozen in, and wasn't annealed. We didn't calculate whether the crystal would hold so much, or would hold it in this form, so a real film may instead have other defects, clusters or a second phase.", "our tests": "We compared about 680 of our results with about 3 defects for each 100 sites, in PBEsol, with the dilute limit by another method and program, which they needn't match exactly. In hosts with ample carriers, about 530 defects with no spin gave a median of 0.99 times that limit, with four fifths between 0.78 and 1.22 times, and all between 0.3 and 2.5. Another 70 weak scatterers, whose limit is under 5 µΩ·cm, gave 0.8 to 2.3 times, and 34 that were run with spin 0.2 to 1.9. In semimetals and other hosts with few carriers, 46 gave 0.1 to 3.3 times. That leaves out the cases that we call unresolved and ten whose guests lay in another place, and no larger amount was compared. The functionals share these errors, so their spread is no bound on them.", "lab check": "This method narrowly passed its lab check on crystals. r²SCAN (or PBEsol, for three with moments) was off by a factor of 1.32 on average, where our limit for passing is 1.35, against the measured residual resistivities of 21 crystals with 2 to 26% of vacancies or solutes. It gave 0.6 to 1.3 times the measured value, but 3.5 times for one nitride whose perfect crystal is unstable. It put in the right order all ten pairs that differ only in amount, and whose measured values differ by over 20%. None had interstitials or exchanged atoms, and none was of NiAl, TiN, Ru, Mo, Rh or Ir.", "doubts": ["Some of these results are doubtful; see the notes after them."], "results": {"r²SCAN": {"the residual resistivity, in µΩ·cm": 7.3, "the same from each cell alone, µΩ·cm": [7.3, 8.1, 6.3], "the same from η of 0.2 to 0.6 eV, µΩ·cm": 8.6, "the same for the perfect crystal, which should give zero, µΩ·cm": 0.2, "states at the Fermi level, per eV and atom": 0.46, "the perfect crystal's states there": 0.78}, "PBEsol": {"the residual resistivity, in µΩ·cm": 8.2, "the same from each cell alone, µΩ·cm": [8.7, 9.1, 6.8], "the same from η of 0.2 to 0.6 eV, µΩ·cm": 9.9, "the same for the perfect crystal, which should give zero, µΩ·cm": 0.2, "states at the Fermi level, per eV and atom": 0.53, "the perfect crystal's states there": 0.81}, "LDA": {"the residual resistivity, in µΩ·cm": 8.3, "the same from each cell alone, µΩ·cm": [8.7, 9.3, 6.8], "the same from η of 0.2 to 0.6 eV, µΩ·cm": 10.0, "the same for the perfect crystal, which should give zero, µΩ·cm": 0.2, "states at the Fermi level, per eV and atom": 0.52, "the perfect crystal's states there": 0.81}}, "the methods' range, as % of their mean": 13, "the resistivity over the number of defects for each 100 of all the sites, µΩ·cm": {"r²SCAN": 0.29, "PBEsol": 0.33, "LDA": 0.33}, "the relaxed cells, in PBEsol": {"density, g/cm³": 9.42, "the perfect crystal's density, g/cm³": 8.06, "swelling over the perfect crystal with as many sites, % by volume (unsure by 0.5 points or more)": 0.8, "the largest principal strain of any cell against the perfect crystal, at equal volumes, % (unsure by up to 2 points)": 0.2, "rms move of the atoms from their sites, Å": 0.05, "shortest and typical distance from an atom of the first element to the nearest of the second, Å": {"Al–Al": [2.89, 2.92], "Al–Ge": [2.92, 2.96], "Al–Ru": [2.53, 2.56], "Ge–Ge": [2.98, 3.01], "Ge–Ru": [2.49, 2.53], "Ru–Ru": [2.86, 2.93]}}, "the first cell": {"vectors, Å": [[0.0, -11.933, 5.963], [2.995, -5.973, -11.939], [14.938, 2.982, 2.978]], "atoms, Å": [["Al", 4.45, -10.45, -7.5], ["Al", 4.47, -13.47, -1.46], ["Al", 4.48, -7.46, -7.42], ["Al", 4.45, -7.42, -4.47], ["Al", 4.48, -7.47, -1.49], ["Al", 4.48, -7.42, 1.44], ["Al", 4.48, -4.48, -7.43], ["Al", 4.52, -4.48, -4.52], ["Al", 4.44, -4.48, 1.48], ["Al", 4.52, -13.47, 1.45], ["Al", 4.48, -1.53, 1.52], ["Al", 7.51, -13.42, -4.44], ["Al", 7.43, -13.42, -1.5], ["Al", 7.51, -10.49, 1.49], ["Al", 7.43, -7.46, -7.5], ["Al", 7.47, -7.42, 4.51], ["Al", 10.42, -13.39, -4.53], ["Al", 7.43, -4.43, -4.44], ["Al", 7.51, -4.48, -1.53], ["Al", 10.47, -10.48, -7.44], ["Al", 7.43, -13.43, 1.44], ["Al", 10.5, -10.45, -4.52], ["Al", 10.46, -10.44, 1.48], ["Al", 10.46, -7.51, -4.44], ["Al", 10.46, -7.42, -1.54], ["Al", 10.47, -4.48, -7.46], ["Al", 10.42, -4.49, -1.51], ["Al", 10.5, -1.54, -1.5], ["Al", 13.45, -10.45, -4.45], ["Al", 13.49, -10.47, -1.51], ["Al", 13.45, -10.45, 1.44], ["Al", 13.45, -7.46, 1.53], ["Al", 13.45, -7.41, 4.46], ["Al", 13.49, -7.46, 7.41], ["Al", 13.45, -4.49, 1.53], ["Al", 13.44, -4.48, 4.46], ["Al", 16.44, -10.45, -4.48], ["Al", 13.45, -1.45, -4.45], ["Al", 13.41, -1.5, -1.51], ["Al", 13.49, -1.5, 1.48], ["Al", 13.49, -1.54, 4.47], ["Al", 13.48, 1.49, 1.49], ["Al", 16.41, -10.41, -1.5], ["Al", 16.44, -10.44, 1.45], ["Al", 16.48, -7.46, -4.49], ["Al", 16.43, -7.46, -1.54], ["Al", 1.45, -10.44, 4.47], ["Al", 16.47, -4.52, -4.45], ["Al", 16.47, -4.52, -1.54], ["Al", 4.46, -13.43, -7.46], ["Al", 1.45, -4.43, -1.46], ["Al", 1.49, -4.48, 1.49], ["Al", 1.45, -1.5, -1.5], ["Ge", 4.49, -16.41, -4.49], ["Ge", 4.5, -13.42, -4.47], ["Ge", 4.45, -10.4, -4.52], ["Ge", 4.48, -10.43, -1.49], ["Ge", 4.53, -10.44, 1.49], ["Ge", 4.42, -10.45, 4.47], ["Ge", 4.47, -7.46, 4.48], ["Ge", 4.49, -4.53, -1.49], ["Ge", 7.47, -10.4, -7.51], ["Ge", 4.43, -1.5, -1.49], ["Ge", 7.48, -16.43, -4.48], ["Ge", 7.51, -10.49, -4.47], ["Ge", 7.47, -10.49, -1.45], ["Ge", 7.47, -10.4, 4.43], ["Ge", 7.46, -7.43, -4.53], ["Ge", 7.47, -7.42, -1.5], ["Ge", 7.43, -7.5, 1.54], ["Ge", 7.47, -4.48, -7.41], ["Ge", 7.43, -4.48, 1.5], ["Ge", 7.51, -1.54, -1.54], ["Ge", 7.42, -1.49, 1.49], ["Ge", 10.42, -7.47, -7.42], ["Ge", 10.47, -16.37, -4.45], ["Ge", 10.42, -13.48, -1.55], ["Ge", 10.5, -10.4, -1.51], ["Ge", 10.45, -10.49, 4.43], ["Ge", 10.51, -7.51, 1.43], ["Ge", 10.46, -7.46, 4.47], ["Ge", 13.47, -13.39, -4.48], ["Ge", 10.42, -4.54, -4.48], ["Ge", 10.5, -4.48, 1.44], ["Ge", 10.46, -4.47, 4.51], ["Ge", 10.46, -1.45, -4.44], ["Ge", 10.51, -1.49, 1.43], ["Ge", 13.49, -7.46, -7.48], ["Ge", 10.51, 1.49, 1.49], ["Ge", 13.45, -13.39, -1.45], ["Ge", 13.45, -10.44, 4.45], ["Ge", 13.45, -7.51, -4.49], ["Ge", 13.45, -7.51, -1.46], ["Ge", 13.4, -4.48, -7.47], ["Ge", 13.5, -4.43, -4.5], ["Ge", 13.45, -4.44, -1.47], ["Ge", 16.43, -4.53, -7.47], ["Ge", 16.45, -13.39, -1.56], ["Ge", 1.55, -13.43, 1.49], ["Ge", 1.45, -10.5, -1.54], ["Ge", 1.46, -10.44, 1.53], ["Ge", 1.5, -7.42, -1.55], ["Ge", 1.5, -7.4, 1.54], ["Ge", 16.44, -1.5, -4.49], ["Ge", 1.49, -4.52, -4.43], ["Ge", 4.54, -7.51, -10.44], ["Ru", 14.94, -3.0, 5.95], ["Ru", 3.0, -5.99, -11.88], ["Ru", 3.02, -14.93, -5.94], ["Ru", 3.0, -14.93, -3.01], ["Ru", 3.02, -11.95, -5.93], ["Ru", 3.04, -11.92, -2.98], ["Ru", 2.97, -11.88, 0.02], ["Ru", 3.0, -11.93, 2.96], ["Ru", 2.99, -8.91, -8.98], ["Ru", 3.01, -8.96, -5.96], ["Ru", 2.98, -8.98, -2.93], ["Ru", 2.96, -8.97, 0.01], ["Ru", 3.01, -8.96, 2.96], ["Ru", 2.97, -5.95, -8.99], ["Ru", 2.96, -5.93, -5.97], ["Ru", 2.98, -5.95, -2.97], ["Ru", 2.97, -5.98, -0.02], ["Ru", 3.02, -5.98, 3.02], ["Ru", 2.94, -3.0, -5.95], ["Ru", 2.99, -3.0, -2.99], ["Ru", 3.01, -2.98, -0.03], ["Ru", 2.99, 0.01, 0.01], ["Ru", 6.0, -14.93, -5.97], ["Ru", 5.98, -14.94, -3.03], ["Ru", 5.99, -11.93, -5.96], ["Ru", 5.95, -11.89, -3.01], ["Ru", 5.95, -11.9, -0.01], ["Ru", 5.96, -11.93, 3.03], ["Ru", 5.97, -8.96, -8.95], ["Ru", 6.02, -9.0, -5.92], ["Ru", 6.0, -8.98, -2.98], ["Ru", 6.0, -8.95, -0.01], ["Ru", 5.96, -8.95, 3.0], ["Ru", 5.96, -9.0, 5.95], ["Ru", 5.97, -5.94, -8.99], ["Ru", 6.01, -5.98, -5.98], ["Ru", 5.98, -5.99, -2.98], ["Ru", 6.01, -5.96, 0.0], ["Ru", 5.98, -5.97, 2.98], ["Ru", 6.0, -3.0, -6.0], ["Ru", 5.94, -2.97, -2.92], ["Ru", 5.99, -2.97, -0.02], ["Ru", 6.01, -2.98, 3.0], ["Ru", 5.99, 0.0, -0.02], ["Ru", 8.95, -14.95, -2.99], ["Ru", 8.91, -11.92, -6.0], ["Ru", 8.99, -11.9, -2.95], ["Ru", 9.0, -11.94, -0.03], ["Ru", 8.95, -11.94, 3.01], ["Ru", 8.94, -8.95, -5.97], ["Ru", 8.9, -8.98, -2.97], ["Ru", 8.95, -8.92, -0.02], ["Ru", 8.98, -8.92, 2.99], ["Ru", 8.99, -8.98, 5.96], ["Ru", 8.97, -5.96, -8.97], ["Ru", 8.97, -5.97, -5.98], ["Ru", 8.95, -5.99, -3.01], ["Ru", 8.95, -5.99, 0.06], ["Ru", 9.0, -5.95, 2.94], ["Ru", 9.02, -2.98, -5.96], ["Ru", 8.99, -2.97, -3.02], ["Ru", 8.95, -2.98, 0.04], ["Ru", 8.97, -2.97, 2.96], ["Ru", 8.93, 0.0, 0.01], ["Ru", 11.98, -14.91, -3.01], ["Ru", 12.0, -11.96, -5.99], ["Ru", 11.94, -11.98, -2.97], ["Ru", 11.91, -11.97, -0.04], ["Ru", 11.95, -11.92, 2.98], ["Ru", 11.97, -8.92, -6.02], ["Ru", 11.96, -8.95, -2.98], ["Ru", 11.95, -8.96, -0.02], ["Ru", 11.94, -8.96, 3.01], ["Ru", 11.92, -8.96, 5.95], ["Ru", 11.95, -6.0, -8.97], ["Ru", 11.97, -5.98, -5.97], ["Ru", 12.01, -5.95, -3.02], ["Ru", 11.97, -5.98, -0.03], ["Ru", 11.89, -5.97, 2.96], ["Ru", 11.93, -5.98, 5.94], ["Ru", 11.97, -2.98, -5.98], ["Ru", 11.94, -3.04, -3.05], ["Ru", 11.95, -3.01, -0.01], ["Ru", 11.9, -2.99, 2.96], ["Ru", 11.94, 0.03, -0.01], ["Ru", 11.92, 0.0, 2.98], ["Ru", 14.93, -14.92, -2.97], ["Ru", 14.94, -11.99, -3.0], ["Ru", 14.98, -11.99, -0.01], ["Ru", 14.97, -11.93, 3.0], ["Ru", 14.92, -8.94, -5.99], ["Ru", 14.93, -8.92, -3.0], ["Ru", 14.94, -8.94, -0.01], ["Ru", 14.96, -8.97, 3.0], ["Ru", 14.95, -8.98, 5.91], ["Ru", 14.9, -5.96, -5.98], ["Ru", 14.87, -5.97, -2.99], ["Ru", 14.94, -5.96, -0.02], ["Ru", 15.03, -5.97, 2.95], ["Ru", 14.97, -5.96, 5.93], ["Ru", 14.96, -2.99, -6.01], ["Ru", 14.95, -2.98, -3.0], ["Ru", 14.95, -3.0, -0.03], ["Ru", 14.97, -3.03, 2.97], ["Ru", 14.94, 0.01, -0.07], ["Ru", 14.93, 0.02, 3.0]]}, "notes_on_the_results": {"doubts": ["In PBEsol and LDA a higher range of η moves the value by over 20%."]}, "run_times": ["relaxations with the learned potential PET-MAD, and not DFT, 4 runs (212 atoms): 22 to 30 s each on 4 vCPUs (AMD EPYC).", "PBEsol relaxation, in VASP, 4 runs (212 atoms): 563 to 1,389 s each on 32 vCPUs (AMD EPYC).", "r²SCAN single point with optical matrix elements, in VASP, 6 runs (212 atoms): 1,800 to 2,984 s each on 32 vCPUs (AMD EPYC, Intel Xeon).", "PBEsol single point with optical matrix elements, in VASP, 6 runs (212 atoms): 965 to 2,652 s each on 32 vCPUs (AMD EPYC, Intel Xeon).", "LDA single point with optical matrix elements, in VASP, 6 runs (212 atoms): 1,390 to 1,999 s each on 32 vCPUs (AMD EPYC, Intel Xeon)."]}